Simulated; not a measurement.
{"formula": "Ba5As2O2", "space_group": "Ima2", "property": "Seebeck coefficient against doping and temperature", "of": {"carriers": "holes"}, "method": {"name": "Boltzmann equation at a constant relaxation time, on HSE06's bands with spin–orbit coupling, as our own script fitted them to its levels and r²SCAN's", "program": "The DFT code and BoltzTraP2 26.3.1", "known_error": "In our only tests with gaps over 1 eV in r²SCAN, on three oxides and TiCoSb, whose gaps reach 2.2 eV, it fell short of all 14 measured coefficients, typically by a third. Our checks add no k-points between the lines that a note describes, so a value can occasionally be off by several times what they show, above all where many bands cross near an edge, as in a supercell."}, "notes": ["Each mass is that of one parabolic band with as many holes and the same conductivity or Seebeck coefficient.", "The values without an axis are for grains of all orientations side by side.", "While one sign of carrier conducts, the coefficient depends on how the relaxation time changes with energy, and not on its length. The second set of values has scattering in proportion to the density of states, which in doped crystals missed measurements by more, nearly always falling short, and sometimes had the wrong sign.", "The highest power factor is sought among the dopings of 10¹⁷ to 10²¹ per cm³ that give the coefficient the carriers' own sign, and leave the Fermi level within 0.5 eV of the gap.", "Doping only moves the Fermi level in the static crystal's bands, which is crude at 10²¹ per cm³. Phonon drag and polarons are left out, and whether the crystal can be so doped or so heated isn't calculated.", "The remaining notes are on the crystal's structure and ground state.", "The gap in r²SCAN+rVV10 is typically 20 to 30% too narrow, by our tests."], "values": {"net_doping_per_cm3": [1e+18, 1e+19, 1e+20, 1e+21], "seebeck_coefficient_microvolt_per_K": {"300 K": [607, 409, 215, 43], "600 K": [674, 475, 278, 91], "900 K": [714, 516, 318, 127]}, "seebeck_coefficient_with_scattering_by_density_of_states_microvolt_per_K": {"300 K": [544, 348, 169, 13], "600 K": [634, 436, 241, 61], "900 K": [678, 480, 283, 93]}, "seebeck_coefficient_by_axis_microvolt_per_K": {"a": {"300 K": [615, 416, 217, 17], "600 K": [659, 460, 261, 56], "900 K": [688, 489, 290, 88]}, "b": {"300 K": [595, 398, 207, 47], "600 K": [674, 476, 280, 102], "900 K": [723, 524, 327, 142]}, "c": {"300 K": [606, 409, 217, 68], "600 K": [691, 493, 296, 116], "900 K": [734, 536, 338, 147]}}, "conductivity_over_relaxation_time_1e18_per_ohm_m_s": {"300 K": [0.026, 0.26, 2.4, 15], "600 K": [0.018, 0.18, 1.7, 12], "900 K": [0.013, 0.13, 1.3, 10]}, "conductivity_over_relaxation_time_by_axis_1e18_per_ohm_m_s": {"a": {"300 K": [0.033, 0.33, 3.2, 18], "600 K": [0.022, 0.22, 2.1, 13], "900 K": [0.015, 0.15, 1.4, 9.8]}, "b": {"300 K": [0.019, 0.19, 1.8, 11], "600 K": [0.013, 0.13, 1.2, 9.1], "900 K": [0.0099, 0.099, 0.96, 7.8]}, "c": {"300 K": [0.025, 0.25, 2.3, 17], "600 K": [0.019, 0.19, 1.8, 15], "900 K": [0.015, 0.15, 1.5, 13]}}, "undoped_seebeck_coefficient_microvolt_per_K": {"900 K": -606}, "undoped_seebeck_coefficient_with_scattering_by_density_of_states_microvolt_per_K": {"900 K": -915}, "undoped_seebeck_coefficient_by_axis_microvolt_per_K": {"a": {"900 K": -615}, "b": {"900 K": -654}, "c": {"900 K": -556}}, "undoped_conductivity_over_relaxation_time_1e18_per_ohm_m_s": {"900 K": 0.00018}, "undoped_conductivity_over_relaxation_time_by_axis_1e18_per_ohm_m_s": {"a": {"900 K": 0.00022}, "b": {"900 K": 0.00014}, "c": {"900 K": 0.00018}}, "undoped_carriers_of_each_sign_per_cm3": {"900 K": 2700000000000000.0}, "fermi_level_below_the_valence_band_top_eV": {"300 K": [-0.12, -0.06, 0.01, 0.12], "600 K": [-0.3, -0.18, -0.06, 0.1], "900 K": [-0.5, -0.32, -0.14, 0.07]}, "conductivity_mass_in_electron_masses": {"300 K": [1.1, 1.1, 1.2, 1.9], "600 K": [1.6, 1.6, 1.6, 2.3], "900 K": [2.1, 2.1, 2.2, 2.8]}, "seebeck_mass_in_electron_masses": {"300 K": [2.4, 2.4, 2.3, 1.4], "600 K": [2.0, 2.0, 2.0, 1.6], "900 K": [1.8, 1.8, 1.8, 1.6]}, "highest_power_factor_over_relaxation_time_1e10_W_per_m_K2_s": {"300 K": 12, "600 K": 17, "900 K": 19}, "doping_at_that_power_factor_per_cm3": {"300 K": 2e+20, "600 K": 3e+20, "900 K": 5e+20}, "seebeck_coefficient_at_that_power_factor_microvolt_per_K": {"300 K": 177, "600 K": 187, "900 K": 188}, "gap_of_these_bands_eV": 1.7}, "structure": {"cell": {"a": 20.949, "b": 7.514, "c": 7.258}, "sites": [["Ba", "4b", 0.25, 0.1224, 0], ["Ba", "8c", 0.0109, 0.2456, 0.1398], ["Ba", "8c", 0.1413, 0.5526, 0.9161], ["As", "8c", 0.1092, 0.5158, 0.3832], ["O", "4a", 0, 0, 0.3949], ["O", "4b", 0.25, 0.0694, 0.3518]], "relaxed_in": "r²SCAN+rVV10", "starting_structure": "a calculated one from the Open Quantum Materials Database"}, "ground_state": {"method": "r²SCAN+rVV10", "program": "dft", "energy_above_hull_meV_per_atom": 21, "magnetic_order": "none"}, "notes_on_the_results": {"notes": ["The bands are r²SCAN's, corrected by a fit to HSE06's own levels at 34 k-points. Near the edges the fit misses a point that is left out of it by about 6 meV, on average.", "The bands have a gap of 1.70 eV, against a gap of 1.40 eV in r²SCAN with spin–orbit coupling.", "Within 0.3 eV of their top, the valence bands have maxima at a point near k = (0.98, 0.05, 0) (2 valleys, in one spin–orbit branch), at a point near k = (0, 0.17, 0.17) (2 valleys, in one spin–orbit branch, 0.01 eV lower), at the zone-boundary point k = (1, 0, 0) (one valley, in one spin–orbit branch, 0.02 eV lower), at a point near k = (0, 0.18, 0.15) (one valley, in one spin–orbit branch, 0.02 eV lower) and further off at other points. Here k is in the reciprocal axes of the conventional cell. Valleys with a barrier of under 15 meV between them count as one. Where the coupling parts the spins, a valley that is named for a point may lie beside it. Where two bands cross, the interpolation can make the crossing look like a valley.", "The sums count the calculated bands' states within 1.2 eV of the band edges, with BoltzTraP2's limit on the Fermi function's argument (fd._FD_XMAX) set to 60. For the second set, our script finds the mean squared velocity at each energy in bins of 0.005 meV, on up to eight randomly shifted k-meshes.", "BoltzTraP2 interpolated the bands from 352 k-points that symmetry leaves distinct, and misses further points near the edges by about 1 meV. The crystal's lattice planes lie up to 10.5 Å apart, so each k-point near a band edge was put on a line of 12 across the zone, at right angles to those planes. As a check, the sums were repeated with lines of half as many, and with a Fourier series that is smoother from one line to the next, each time with other random shifts. That changes the given tables of Seebeck coefficients and conductivities by 4% or less, with a coefficient's size taken as at least 86 μV/K and at most 500.", "The undoped values hang on the gap, and the coefficient above all on the assumption that electrons and holes have the same relaxation time. At 900 K they hold only for a perfect crystal, since a real one's defects can outnumber so few carriers. At 300 and 600 K so few carriers cross the gap that they aren't given."]}, "run_times": {"this_property": ["r²SCAN single point, 2 runs (18 atoms): 23 s (24 k-points) and 56 s (75 k-points) on 4 vCPUs (AMD EPYC).", "r²SCAN single point with band energies, 3 runs (18 atoms, 24 k-points): from 17 s (bands at 23 k-points) to 23 s (bands at 46 k-points) on 16 vCPUs (AMD EPYC), summing to 57 s.", "r²SCAN+SOC single point with band energies, 6 runs (18 atoms, 24 k-points): from 30 s (bands at 4 k-points) to 2.9 min (bands at 76 k-points) on 16 vCPUs (Intel Xeon), summing to 8.7 min.", "Gaussian-process model of a hybrid's correction to the bands, 3 runs: 2 s each on 4 vCPUs (AMD EPYC), summing to 6 s.", "HSE06+SOC single point with band energies, 4 runs (18 atoms, 9 k-points, light settings): from 4.0 min (bands at 6 k-points) to 6.7 min (bands at 9 k-points) on 32 vCPUs (Intel Xeon), summing to 22 min.", "r²SCAN+SOC single point with band energies, 3 runs (18 atoms, 24 k-points, bands at 66 k-points): 1.8 to 3.8 min each on 16 vCPUs (Intel Xeon), summing to 9.1 min.", "BoltzTraP2, band interpolation and Boltzmann transport, 3 runs (18 atoms, 36 bands): from 36 s (352 irreducible k-points) to 46 s (276 irreducible k-points) on 4 vCPUs (AMD EPYC), summing to 2.1 min.", "BoltzTraP2, band interpolation and search for valleys (18 atoms, 36 bands, 160 irreducible k-points): 9 s on 4 vCPUs (AMD EPYC).", "Together these used 17 vCPU-hours."]}}